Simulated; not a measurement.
{"formula": "Bi2Te3", "space_group": "R-3m", "property": "a U for most anions' p and metals' d shells, and the gap", "method": {"name": "ACBN0, starting from the crystal as relaxed in r²SCAN+rVV10", "program": "Octopus 16.4; Quantum ESPRESSO 7.5", "run_in": "PBEsol+U by ACBN0", "as_run": ["Octopus calculated a U, less its J, for each shell below, from its own orbitals and occupations by ACBN0, self-consistently in PBEsol, without spin or spin–orbit coupling and with no atom moved."], "by_quantity": ["band gap: PBEsol with ACBN0's U's"], "in_general": "ACBN0 gives most anions' p shells and most metals' filled or filling d shells a U, from their Hartree–Fock energy, self-consistently in PBEsol without spin–orbit coupling. Its orbitals aren't orthogonalised, which can change gaps by 1 eV. A magnet starts from its ground state's order, and its orbitals' states aren't searched. On 67 crystals, four magnetic, our tests missed measured gaps by 0.5 eV on average, and by up to 2.4. Octopus calculates the U's and the bands, and Quantum ESPRESSO checks the gap with the same U's. Our own scripts read the gaps from them."}, "notes": ["Octopus calculated a U, less its J, for each shell below, from its own orbitals and occupations by ACBN0, self-consistently in PBEsol, without spin or spin–orbit coupling and with no atom moved.", "The band edges were sought on the k-mesh, and at the ground state's own edges and nearest valleys."], "values": {"band_gap_by_ACBN0_in_eV": 0.82, "mean_U_of_the_most_electronegative_anion's_p_shell_by_ACBN0_in_eV": 3.1}, "structure": {"cell": {"a": 4.393, "c": 31.47}, "sites": [["Bi", "6c", 0, 0, 0.3982], ["Te", "3a", 0, 0, 0], ["Te", "6c", 0, 0, 0.2141]], "relaxed_in": "r²SCAN+rVV10", "starting_structure": "a measured one from the Crystallography Open Database"}, "notes_on_the_results": {"notes": ["Hubbard U: Bi 5d 15.59, Te1 5p 3.20 and Te2 5p 2.98 eV. No other shell gets one. A state counts towards a U by its share on that shell, so the U is smaller, often by half, where the shell's band mixes with another.", "Band gap: those U's give 0.82 eV (Quantum ESPRESSO, which checks it, gives 0.83 eV). It is direct. In plain PBEsol, on the same structure, the gap is 0.40 eV."]}, "run_times": {"this_calculation": ["Octopus, PBEsol ACBN0 self-consistent DFT+U ground state with a second run without U (5 atoms, 32 k-points, 26×64×26 real-space grid): 4.5 min on 16 vCPUs (AMD EPYC)."]}}